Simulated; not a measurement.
{"formula": "RuP4", "space_group": "P2_1/c", "property": "surface energy and band edges", "of": {"face": "(0 1 0)", "terminations": ["Ru, with P at 0.70 Å beneath it as cut", "P, with P at 0.20 Å and P at 0.75 Å beneath it as cut"]}, "method": {"name": "r²SCAN on a slab", "program": "dft"}, "notes": ["The cut breaks 9.1 P–P (2.18 to 2.31 Å) and 9.1 Ru–P (2.37 to 2.43 Å) bonds per nm², for the two new faces together.", "The slab's two sides differ, so its energy and stress are their means, and any pair of numbers is in the order of the terminations.", "The slab is bare and stoichiometric. A learned potential (PET-OMat) chose its cut."], "caution": "Some of these results are doubtful; see the notes after them.", "values": {"mean_surface_energy_J_per_m2": null, "ionisation_energy_eV": null, "electron_affinity_eV": null}, "structure": {"cell": {"a": 4.703, "b": 4.691, "c": 7.122, "beta": 99.49}, "sites": [["Ru", "2a", 0, 0, 0], ["P", "4e", 0.2151, 0.1911, 0.7485], ["P", "4e", 0.3797, 0.6493, 0.0888]], "relaxed_in": "r²SCAN", "starting_structure": "a calculated one from the Materials Project", "slab": {"atoms": 50, "thickness_A": 23.5, "surface_cell": {"a": 4.7, "b": 7.12, "gamma": 99.5}}}, "ground_state": {"method": "r²SCAN", "program": "dft", "energy_above_hull_meV_per_atom": 17, "magnetic_order": "none"}, "notes_on_the_results": {"notes": ["As cut, the slab has an electric field inside, from a polar cut or from charge that passes between its sides, and it wasn't relaxed. Another termination of this face needn't have one. Such a field tilts a slab's levels, and makes its energy depend on its thickness. So its figures are unreliable, and none is given as a value.", "The remaining notes are on the crystal's structure and ground state.", "The crystal lies 17 meV per atom above another structure of this formula, a measured one (COD 1534314) in space group P-1.", "At its size, the gap in r²SCAN is typically 20 to 40% too narrow, by our tests, and can be under half the real one."], "on_the_method": {"known_error": "None applies, since it gives no value."}}, "run_times": {"this_property": ["The learned potential PET-OMat, first guess at the structure, which DFT may not use (10 atoms): 8 s on 4 vCPUs (AMD EPYC).", "The learned potential PET-OMat, screening and relaxations of candidate slabs, 3 runs (at most 128 atoms): from 45 s (1 face) to 4.5 min (13 faces) on 16 vCPUs, summing to 6.1 min.", "r²SCAN relaxation in a fixed cell, 10 runs (cell with vacuum): from 21 s (20 atoms, 25 k-points, 8 steps) to 77 s (60 atoms, 30 k-points, 7 steps) on 16 vCPUs, summing to 7.0 min.", "r²SCAN single point, 18 runs: from 7 s (20 atoms, 25 k-points, cell with vacuum) to 2.4 min (50 atoms, 96 k-points, cell with vacuum) on 16 vCPUs, summing to 12 min.", "r²SCAN single point, 4 runs: from 10 s (10 atoms, 180 k-points) to 38 s (40 atoms, 8 k-points, cell with vacuum) on 4 vCPUs (AMD EPYC), summing to 92 s.", "r²SCAN single point with band energies, 3 runs (cell with vacuum): from 54 s (50 atoms, 24 k-points, bands at 29 k-points) to 1.7 min (60 atoms, 63 k-points, bands at 20 k-points) on 16 vCPUs (AMD EPYC), summing to 3.6 min.", "r²SCAN single point with band energies, 2 runs (10 atoms, bands at 1 k-point): 7 s (96 k-points) and 8 s (120 k-points) on 4 vCPUs (AMD EPYC).", "HSE06 single point with band energies (10 atoms, 96 k-points, bands at 7 k-points): 23 s on 16 vCPUs (AMD EPYC).", "HSE06 single point, 4 runs (cell with vacuum): from 35 s (20 atoms, 25 k-points) to 1.8 min (40 atoms, 12 k-points) on 16 vCPUs (AMD EPYC), summing to 4.6 min.", "Together these used 9.1 vCPU-hours.", "These runs were for 5 cuts of its faces together."]}}